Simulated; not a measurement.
{"material": "monolayer α-In₂Se₃ (octahedral In down) on Au(111)", "family": "contacts to monolayer semiconductors", "design": {"channel": "octa-down-In2Se3", "contact": "Au", "face": null}, "system": "monolayer α-In₂Se₃ (octahedral In down) on Au(111)", "channel": "α-In₂Se₃ (octahedral In down)", "contact": "Au", "contact_structure": "fcc", "contact_face": "(111)", "method": "One unstrained sheet on a slab of the contact, relaxed in r²SCAN+rVV10 by our DFT code, with 0.1 eV of Gaussian smearing, from a structure that the learned potential PET-MAD had chosen and relaxed. The free sheet's HSE06 band edges, with spin–orbit shifts from r²SCAN in VASP, are placed by the electrostatic potential at the sheet's innermost atoms. The values are the cells' weighted mean.", "check_against_measurements": {"summary": "Against published spectra of 18 monolayers on clean conductors (such as those of Bruix et al.), hole barriers were 0.20 eV off (root mean square, and 0.64 at worst), and the change from one channel to another 0.13 eV off, while three monolayer transistors' electron barriers (Xing et al. and Liu et al.) were 0.16 to 0.63 eV under the calculated ones. The change from one contact to another is much less sure: in those spectra it was 0.23 eV off, no better than predicting no change (0.20), and in devices, mostly of thicker flakes that were calculated as one sheet, it was 0.34 eV off against 0.42, a gain that rests on one laboratory's series, with only 5 of 14 large calculated changes measured at half their size or more. One more measured contact gave no result, as its relaxation didn't settle. A later comparison, with one spectrum each of MoSSe, WSSe, PtTe₂, phosphorene, arsenene and PbI₂ (such as that of Sakano et al.), was worse: their hole barriers were 0.38 eV off (0.73 for phosphorene), and a change of channel 0.41 eV, against 0.73 for predicting none. Beyond those, only the dichalcogenides of Mo and W, PtSe₂, InSe and GaSe were compared. The other properties, the metallic compounds and most of the other contacts weren't.", "properties": {"electron barrier": {"bar": "missed, with an error of 0.23 eV in a change of contact in spectra, against 0.20 for predicting no change, though it met the bar in devices and, over all the spectra, for a change of channel", "least_change_taken_as_resolved": "0.45 eV"}, "hole barrier": {"bar": "missed, with an error of 0.23 eV in a change of contact in spectra, against 0.20 for predicting no change, though it met the bar in devices and, over all the spectra, for a change of channel", "least_change_taken_as_resolved": "0.45 eV"}}, "failed": {"a barrier's change between two contacts, against spectra": "an error in a change of 0.23 eV, against a bar of 0.40 and 0.20 for predicting no change, though it beat that against devices"}}, "limits": "This is an ideal, clean and static contact to an undoped sheet, unlike a metal that is evaporated straight onto one. The free sheet's edges are moved rigidly, which leaves out the contact's screening of the gap and the mixing of their states. Barriers read from transistors can be far lower. Only pure Fe, Co and Ni have spin, and no charge density wave is looked for, though a contact's free top layer can relax into one. The sheet can shift one thin slab's work function by up to about 0.3 eV.", "notes": ["its edges are moved with the potential at its middle, so once carriers enter a band that lies on one side, the barriers can be off by about 0.3 eV"], "caution": "Some of these results are doubtful; see the notes after them.", "definitions": "The electron barrier is the sheet's conduction edge less the Fermi level, and the hole barrier the Fermi level less its valence edge. The spacing is between the two facing planes of atoms. The work of separation parts the two without letting either relax.", "free_sheet": {"structure": "α", "lattice_A": [4.028, 4.028], "ionisation_energy_eV": 6.893, "electron_affinity_eV": 5.355}, "values": {"electron_barrier_eV": -0.425, "hole_barrier_eV": 1.963, "work_function_of_slab_underside_eV": 5.176, "vacuum_level_change_on_adding_sheet_eV": -1.286, "rigid_work_of_separation_J_per_m2": 0.713, "spacing_between_outer_planes_A": 2.588}, "cells": [{"contact_thickness": "4 planes", "contact_strains": [0.0195, 0.0195], "area_A2": 98.35, "weight": 0.5, "values": {"electron_barrier_eV": -0.421, "hole_barrier_eV": 1.959, "work_function_of_slab_underside_eV": 5.179, "vacuum_level_change_on_adding_sheet_eV": -1.284, "rigid_work_of_separation_J_per_m2": 0.705, "spacing_between_outer_planes_A": 2.588}, "largest_force_eV_per_A": 0.011, "structure_from_learned_potential": {"cell_A": [[-2.014, 10.465, 0.0], [-8.056, -6.976, 0.0], [0.0, 0.0, 30.478]], "symbols": ["Se", "In", "Se", "In", "Se", "Se", "In", "Se", "In", "Se", "Se", "In", "Se", "In", "Se", "Se", "In", "Se", "In", "Se", "Se", "In", "Se", "In", "Se", "Se", "In", "Se", "In", "Se", "Se", "In", "Se", "In", "Se", "Au", "Au", "Au", "Au", "Au", "Au", "Au", "Au", "Au", "Au", "Au", "Au", "Au", "Au", "Au", "Au", "Au", "Au", "Au", "Au", "Au", "Au", "Au", "Au", "Au", "Au", "Au", "Au", "Au", "Au", "Au", "Au", "Au", "Au", "Au", "Au", "Au", "Au", "Au", "Au", "Au", "Au", "Au", "Au", "Au", "Au", "Au", "Au", "Au", "Au", "Au", "Au"], "positions_A": [[-7.639, 5.045, 23.437], [-7.654, 7.391, 22.259], [-7.633, 7.377, 19.723], [-5.643, 6.231, 18.0], [-7.688, 5.093, 16.646], [-9.668, 8.552, 23.478], [-9.667, 10.879, 22.256], [-9.666, 10.901, 19.72], [-7.641, 9.718, 18.154], [-9.654, 8.557, 16.766], [-5.627, 8.558, 23.455], [-5.633, 10.877, 22.218], [-5.605, 10.907, 19.674], [-3.62, 9.72, 18.006], [-5.688, 8.56, 16.652], [-7.639, 12.06, 23.434], [-7.653, 14.368, 22.165], [-7.644, 14.367, 19.613], [-5.622, 13.212, 17.985], [-7.65, 11.984, 16.653], [-1.619, 8.555, 23.458], [-1.614, 10.877, 22.22], [-1.602, 10.852, 19.674], [0.406, 9.705, 18.001], [-1.588, 8.516, 16.633], [-3.62, 12.036, 23.456], [-3.624, 14.367, 22.246], [-3.64, 14.366, 19.708], [-1.609, 13.197, 18.133], [-3.589, 12.078, 16.631], [-5.656, 15.53, 23.429], [-5.637, 17.859, 22.212], [-5.662, 17.871, 19.666], [-3.629, 16.701, 18.119], [-5.595, 15.554, 16.63], [0.005, -0.001, 14.034], [-1.23, 2.679, 14.071], [-2.942, 0.268, 14.036], [-4.643, -2.139, 14.08], [-6.336, -4.557, 14.074], [-2.477, 5.351, 14.067], [-4.182, 2.947, 14.02], [-5.893, 0.545, 14.076], [-7.586, -1.882, 14.104], [-3.715, 8.047, 14.034], [-5.416, 5.635, 14.021], [-7.123, 3.224, 14.023], [-8.831, 0.797, 14.071], [-8.675, 2.504, 11.721], [-7.901, -5.277, 11.721], [-1.549, -0.716, 11.721], [-5.267, 7.334, 11.721], [-6.971, 4.919, 11.721], [-1.084, 4.383, 11.721], [-2.788, 1.968, 11.721], [-4.493, -0.447, 11.721], [-6.197, -2.862, 11.721], [-2.324, 7.066, 11.721], [-4.028, 4.651, 11.721], [-5.732, 2.236, 11.721], [-7.436, -0.179, 11.721], [-7.281, 1.52, 9.381], [-8.52, 4.204, 9.381], [-2.169, 8.765, 9.381], [-3.873, 6.35, 9.381], [-5.577, 3.935, 9.381], [-7.746, -3.578, 9.381], [-1.394, 0.984, 9.381], [-3.098, -1.431, 9.381], [-4.802, -3.846, 9.381], [-8.985, -0.894, 9.381], [-2.634, 3.667, 9.381], [-4.338, 1.252, 9.381], [-6.042, -1.163, 9.381], [-5.887, 0.537, 7.0], [-7.126, 3.22, 7.0], [-8.83, 0.805, 7.0], [-2.479, 5.366, 7.0], [-4.183, 2.952, 7.0], [-6.352, -4.562, 7.0], [-2.014, 10.465, 7.0], [-3.718, 8.05, 7.0], [-5.422, 5.635, 7.0], [-7.591, -1.878, 7.0], [-1.239, 2.683, 7.0], [-2.943, 0.268, 7.0], [-4.648, -2.147, 7.0]]}, "structure_after_dft": {"cell_A": [[-2.014, 10.465, 0.0], [-8.056, -6.976, 0.0], [0.0, 0.0, 30.478]], "symbols": ["Se", "In", "Se", "In", "Se", "Se", "In", "Se", "In", "Se", "Se", "In", "Se", "In", "Se", "Se", "In", "Se", "In", "Se", "Se", "In", "Se", "In", "Se", "Se", "In", "Se", "In", "Se", "Se", "In", "Se", "In", "Se", "Au", "Au", "Au", "Au", "Au", "Au", "Au", "Au", "Au", "Au", "Au", "Au", "Au", "Au", "Au", "Au", "Au", "Au", "Au", "Au", "Au", "Au", "Au", "Au", "Au", "Au", "Au", "Au", "Au", "Au", "Au", "Au", "Au", "Au", "Au", "Au", "Au", "Au", "Au", "Au", "Au", "Au", "Au", "Au", "Au", "Au", "Au", "Au", "Au", "Au", "Au", "Au"], "positions_A": [[-7.64, 5.059, 23.409], [-7.651, 7.392, 22.202], [-7.644, 7.386, 19.666], [-5.642, 6.238, 17.981], [-7.671, 5.082, 16.609], [-9.664, 8.554, 23.433], [-9.662, 10.879, 22.203], [-9.662, 10.888, 19.666], [-7.641, 9.721, 18.059], [-9.658, 8.558, 16.685], [-5.632, 8.556, 23.42], [-5.634, 10.879, 22.185], [-5.622, 10.894, 19.644], [-3.619, 9.721, 17.998], [-5.665, 8.558, 16.61], [-7.645, 12.054, 23.408], [-7.649, 14.368, 22.15], [-7.647, 14.369, 19.606], [-5.622, 13.21, 17.976], [-7.65, 12.014, 16.612], [-1.61, 8.556, 23.42], [-1.608, 10.88, 22.186], [-1.603, 10.868, 19.645], [0.402, 9.707, 17.986], [-1.593, 8.534, 16.599], [-3.621, 12.042, 23.419], [-3.62, 14.37, 22.197], [-3.629, 14.37, 19.66], [-1.61, 13.198, 18.049], [-3.606, 12.066, 16.597], [-5.645, 15.529, 23.405], [-5.634, 17.858, 22.183], [-5.649, 17.862, 19.641], [-3.628, 16.702, 18.044], [-5.614, 15.545, 16.599], [-0.007, -0.003, 14.014], [-1.246, 2.695, 14.047], [-2.937, 0.262, 14.017], [-4.653, -2.158, 14.048], [-6.37, -4.57, 14.044], [-2.476, 5.388, 14.042], [-4.176, 2.954, 14.001], [-5.87, 0.525, 14.045], [-7.592, -1.879, 14.036], [-3.718, 8.057, 14.015], [-5.431, 5.637, 14.004], [-7.126, 3.212, 14.005], [-8.816, 0.806, 14.048], [-8.675, 2.504, 11.715], [-7.901, -5.277, 11.715], [-1.549, -0.716, 11.715], [-5.267, 7.334, 11.715], [-6.971, 4.919, 11.715], [-1.084, 4.383, 11.715], [-2.788, 1.968, 11.715], [-4.493, -0.447, 11.715], [-6.197, -2.862, 11.715], [-2.324, 7.066, 11.715], [-4.028, 4.651, 11.715], [-5.732, 2.236, 11.715], [-7.436, -0.179, 11.715], [-7.281, 1.52, 9.417], [-8.52, 4.204, 9.417], [-2.169, 8.765, 9.417], [-3.873, 6.35, 9.417], [-5.577, 3.935, 9.417], [-7.746, -3.578, 9.417], [-1.394, 0.984, 9.417], [-3.098, -1.431, 9.417], [-4.802, -3.846, 9.417], [-8.985, -0.894, 9.417], [-2.634, 3.667, 9.417], [-4.338, 1.252, 9.417], [-6.042, -1.163, 9.417], [-5.887, 0.537, 7.086], [-7.126, 3.22, 7.086], [-8.83, 0.805, 7.086], [-2.479, 5.366, 7.086], [-4.183, 2.952, 7.086], [-6.352, -4.562, 7.086], [-2.014, 10.465, 7.086], [-3.718, 8.05, 7.086], [-5.422, 5.635, 7.086], [-7.591, -1.878, 7.086], [-1.239, 2.683, 7.086], [-2.943, 0.268, 7.086], [-4.648, -2.147, 7.086]]}}, {"contact_thickness": "5 planes", "contact_strains": [0.0195, 0.0195], "area_A2": 98.35, "weight": 0.5, "values": {"electron_barrier_eV": -0.429, "hole_barrier_eV": 1.967, "work_function_of_slab_underside_eV": 5.173, "vacuum_level_change_on_adding_sheet_eV": -1.288, "rigid_work_of_separation_J_per_m2": 0.721, "spacing_between_outer_planes_A": 2.589}, "largest_force_eV_per_A": 0.008, "structure_from_learned_potential": {"cell_A": [[-2.014, 10.465, 0.0], [-8.056, -6.976, 0.0], [0.0, 0.0, 32.85]], "symbols": ["Se", "In", "Se", "In", "Se", "Se", "In", "Se", "In", "Se", "Se", "In", "Se", "In", "Se", "Se", "In", "Se", "In", "Se", "Se", "In", "Se", "In", "Se", "Se", "In", "Se", "In", "Se", "Se", "In", "Se", "In", "Se", "Au", "Au", "Au", "Au", "Au", "Au", "Au", "Au", "Au", "Au", "Au", "Au", "Au", "Au", "Au", "Au", "Au", "Au", "Au", "Au", "Au", "Au", "Au", "Au", "Au", "Au", "Au", "Au", "Au", "Au", "Au", "Au", "Au", "Au", "Au", "Au", "Au", "Au", "Au", "Au", "Au", "Au", "Au", "Au", "Au", "Au", "Au", "Au", "Au", "Au", "Au", "Au", "Au", "Au", "Au", "Au", "Au", "Au", "Au", "Au", "Au", "Au", "Au", "Au", "Au"], "positions_A": [[-10.055, -3.401, 25.813], [-10.054, -1.078, 24.578], [-10.044, -1.112, 22.035], [-8.039, -2.256, 20.337], [-10.039, -3.451, 18.991], [-12.061, 0.077, 25.819], [-12.06, 2.418, 24.628], [-12.086, 2.405, 22.091], [-10.054, 1.24, 20.521], [-12.03, 0.123, 19.017], [-8.025, 0.069, 25.794], [-8.039, 2.417, 24.621], [-8.014, 2.403, 22.083], [-6.026, 1.251, 20.355], [-8.085, 0.117, 19.014], [-10.046, 3.582, 25.85], [-10.05, 5.899, 24.606], [-10.043, 5.923, 22.068], [-8.03, 4.732, 20.481], [-10.053, 3.558, 19.126], [-4.032, 0.092, 25.796], [-4.009, 2.419, 24.574], [-4.031, 2.421, 22.03], [-1.996, 1.249, 20.496], [-3.958, 0.096, 19.009], [-6.012, 3.586, 25.815], [-6.017, 5.902, 24.572], [-6.002, 5.913, 22.027], [-4.008, 4.731, 20.371], [-6.064, 3.574, 18.993], [-8.024, 7.082, 25.786], [-8.036, 9.393, 24.521], [-8.04, 9.387, 21.971], [-6.018, 8.222, 20.364], [-8.036, 7.009, 18.99], [0.006, 0.004, 16.461], [-1.237, 2.68, 16.433], [-2.94, 0.259, 16.438], [-4.642, -2.146, 16.378], [-6.355, -4.552, 16.427], [-2.472, 5.371, 16.393], [-4.178, 2.95, 16.392], [-5.88, 0.538, 16.377], [-7.586, -1.872, 16.374], [-3.706, 8.049, 16.442], [-5.417, 5.638, 16.392], [-7.123, 3.23, 16.433], [-8.813, 0.814, 16.434], [-8.675, 2.504, 14.077], [-7.901, -5.277, 14.077], [-1.549, -0.716, 14.077], [-5.267, 7.334, 14.077], [-6.971, 4.919, 14.077], [-1.084, 4.383, 14.077], [-2.788, 1.968, 14.077], [-4.493, -0.447, 14.077], [-6.197, -2.862, 14.077], [-2.324, 7.066, 14.077], [-4.028, 4.651, 14.077], [-5.732, 2.236, 14.077], [-7.436, -0.179, 14.077], [-7.281, 1.52, 11.734], [-8.52, 4.204, 11.734], [-2.169, 8.765, 11.734], [-3.873, 6.35, 11.734], [-5.577, 3.935, 11.734], [-7.746, -3.578, 11.734], [-1.394, 0.984, 11.734], [-3.098, -1.431, 11.734], [-4.802, -3.846, 11.734], [-8.985, -0.894, 11.734], [-2.634, 3.667, 11.734], [-4.338, 1.252, 11.734], [-6.042, -1.163, 11.734], [-5.887, 0.537, 9.384], [-7.126, 3.22, 9.384], [-8.83, 0.805, 9.384], [-2.479, 5.366, 9.384], [-4.183, 2.952, 9.384], [-6.352, -4.562, 9.384], [-2.014, 10.465, 9.384], [-3.718, 8.05, 9.384], [-5.422, 5.635, 9.384], [-7.591, -1.878, 9.384], [-1.239, 2.683, 9.384], [-2.943, 0.268, 9.384], [-4.648, -2.147, 9.384], [-4.493, -0.447, 7.0], [-5.732, 2.236, 7.0], [-7.436, -0.179, 7.0], [-1.084, 4.383, 7.0], [-2.788, 1.968, 7.0], [-6.971, 4.919, 7.0], [-8.675, 2.504, 7.0], [-2.324, 7.066, 7.0], [-4.028, 4.651, 7.0], [-6.197, -2.862, 7.0], [-7.901, -5.277, 7.0], [-1.549, -0.716, 7.0], [-5.267, 7.334, 7.0]]}, "structure_after_dft": {"cell_A": [[-2.014, 10.465, 0.0], [-8.056, -6.976, 0.0], [0.0, 0.0, 32.85]], "symbols": ["Se", "In", "Se", "In", "Se", "Se", "In", "Se", "In", "Se", "Se", "In", "Se", "In", "Se", "Se", "In", "Se", "In", "Se", "Se", "In", "Se", "In", "Se", "Se", "In", "Se", "In", "Se", "Se", "In", "Se", "In", "Se", "Au", "Au", "Au", "Au", "Au", "Au", "Au", "Au", "Au", "Au", "Au", "Au", "Au", "Au", "Au", "Au", "Au", "Au", "Au", "Au", "Au", "Au", "Au", "Au", "Au", "Au", "Au", "Au", "Au", "Au", "Au", "Au", "Au", "Au", "Au", "Au", "Au", "Au", "Au", "Au", "Au", "Au", "Au", "Au", "Au", "Au", "Au", "Au", "Au", "Au", "Au", "Au", "Au", "Au", "Au", "Au", "Au", "Au", "Au", "Au", "Au", "Au", "Au", "Au", "Au"], "positions_A": [[-10.049, -3.399, 25.761], [-10.049, -1.075, 24.528], [-10.044, -1.096, 21.986], [-8.037, -2.255, 20.317], [-10.036, -3.431, 18.937], [-12.062, 0.083, 25.763], [-12.06, 2.414, 24.55], [-12.069, 2.41, 22.013], [-10.049, 1.24, 20.404], [-12.044, 0.113, 18.954], [-8.027, 0.079, 25.751], [-8.035, 2.413, 24.547], [-8.029, 2.41, 22.009], [-6.03, 1.259, 20.329], [-8.061, 0.101, 18.954], [-10.047, 3.577, 25.778], [-10.047, 5.899, 24.541], [-10.044, 5.905, 22.002], [-8.024, 4.74, 20.384], [-10.05, 3.567, 19.025], [-4.017, 0.085, 25.753], [-4.005, 2.414, 24.53], [-4.021, 2.416, 21.987], [-1.999, 1.252, 20.395], [-3.982, 0.097, 18.953], [-6.017, 3.578, 25.763], [-6.019, 5.9, 24.526], [-6.008, 5.908, 21.983], [-4.005, 4.733, 20.339], [-6.048, 3.572, 18.937], [-8.031, 7.073, 25.748], [-8.034, 9.39, 24.494], [-8.036, 9.387, 21.947], [-6.01, 8.228, 20.329], [-8.031, 7.038, 18.938], [0.001, 0.001, 16.381], [-1.225, 2.687, 16.387], [-2.941, 0.281, 16.386], [-4.646, -2.142, 16.343], [-6.341, -4.572, 16.382], [-2.484, 5.37, 16.354], [-4.178, 2.954, 16.35], [-5.889, 0.536, 16.343], [-7.591, -1.88, 16.338], [-3.729, 8.057, 16.389], [-5.422, 5.632, 16.35], [-7.128, 3.205, 16.388], [-8.842, 0.8, 16.386], [-8.675, 2.504, 14.053], [-7.901, -5.277, 14.053], [-1.549, -0.716, 14.053], [-5.267, 7.334, 14.053], [-6.971, 4.919, 14.053], [-1.084, 4.383, 14.053], [-2.788, 1.968, 14.053], [-4.493, -0.447, 14.053], [-6.197, -2.862, 14.053], [-2.324, 7.066, 14.053], [-4.028, 4.651, 14.053], [-5.732, 2.236, 14.053], [-7.436, -0.179, 14.053], [-7.281, 1.52, 11.755], [-8.52, 4.204, 11.755], [-2.169, 8.765, 11.755], [-3.873, 6.35, 11.755], [-5.577, 3.935, 11.755], [-7.746, -3.578, 11.755], [-1.394, 0.984, 11.755], [-3.098, -1.431, 11.755], [-4.802, -3.846, 11.755], [-8.985, -0.894, 11.755], [-2.634, 3.667, 11.755], [-4.338, 1.252, 11.755], [-6.042, -1.163, 11.755], [-5.887, 0.537, 9.452], [-7.126, 3.22, 9.452], [-8.83, 0.805, 9.452], [-2.479, 5.366, 9.452], [-4.183, 2.952, 9.452], [-6.352, -4.562, 9.452], [-2.014, 10.465, 9.452], [-3.718, 8.05, 9.452], [-5.422, 5.635, 9.452], [-7.591, -1.878, 9.452], [-1.239, 2.683, 9.452], [-2.943, 0.268, 9.452], [-4.648, -2.147, 9.452], [-4.493, -0.447, 7.125], [-5.732, 2.236, 7.125], [-7.436, -0.179, 7.125], [-1.084, 4.383, 7.125], [-2.788, 1.968, 7.125], [-6.971, 4.919, 7.125], [-8.675, 2.504, 7.125], [-2.324, 7.066, 7.125], [-4.028, 4.651, 7.125], [-6.197, -2.862, 7.125], [-7.901, -5.277, 7.125], [-1.549, -0.716, 7.125], [-5.267, 7.334, 7.125]]}}], "notes_on_the_results": {"known_limit": "For monolayer α-In₂Se₃ (octahedral In down) on Au(111), the barriers depend on where in the sheet its HSE06 edges are lined up. If r²SCAN+rVV10's potential is read at the face that is away from the contact, in place of the innermost atoms, the electron barrier is about 0.29 eV higher, and the hole barrier as much lower, which is 19% of the sheet's gap. Which reading is the better is untested here, so that is an uncertainty, and not a correction. Both come from the same runs of our DFT code, and differ because the contact doesn't shift the potential evenly through the sheet.", "notes": ["the sheet is polar, so its ionisation energy and affinity are those of the side that faces the contact; on the free sheet's far side the vacuum level differs from that side's by −1.36 eV, in r²SCAN", "in the slab's own method the sheet's conduction edge lies at −0.56 eV from the Fermi level, so with 0.1 eV of smearing electrons enter that band and hold the Fermi level there; the electron barrier uses HSE06's edge with its spin–orbit shift, which lies at +0.13 eV from that one", "some of the sheet's atoms lie about a bond's length from the contact's, so mixed states may lie in its gap"]}, "run_times": ["starting structure from the learned potential PET-MAD, 2 runs (87 to 100 atoms): 43 to 47 s each on 16 vCPUs (AMD EPYC).", "r²SCAN+rVV10 relaxation in our DFT code (87 atoms): 1,063 s on 16 vCPUs (Intel Xeon).", "r²SCAN+rVV10 single point in our DFT code, 2 runs (87 to 100 atoms): 227 to 325 s each on 60 vCPUs (Intel Xeon).", "r²SCAN+rVV10 single points on the whole and its two parts in our DFT code (87 atoms): 435 s on 16 vCPUs (AMD EPYC).", "r²SCAN+rVV10 relaxation in our DFT code (100 atoms): 643 s on 60 vCPUs (Intel Xeon).", "r²SCAN+rVV10 single points on the whole and its two parts in our DFT code (100 atoms): 233 s on 60 vCPUs (Intel Xeon)."]}